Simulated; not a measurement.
{"formula": "Ga3AlP4", "space_group": "P-43m", "property": "a dopant's or impurity's charge states, levels and formation energy", "of": {"defect": "Y on Al's site"}, "series": ["Guests on Al's site in Ga3AlP4 (P-43m)", "Y on Al's site in different crystals"], "results": {"r²SCAN": {"method": {"name": "r²SCAN supercell at one k-point, searched from several starting structures in PBEsol, corrected for its size, and set against HSE06's band edges, with the energies of the states that are stable or nearly so from a larger supercell of 96 atoms", "program": "VASP 6.6.1 for the supercells and the alignment of the band edges, and our DFT code for the host's permittivities, gap in HSE06 and competing phases, with our own scripts for the search, the relaxations and the size correction", "known_error": "As it's run here, against 16 measured levels of s and p elements on a site (12 in Si or Ge), this method was 0.09 eV off on average, or 7% of the gap (34% at worst), where guessing mid-gap is 31% off. That passed our mark. It gave no value for 2 more. The tests of the method as it's run here weren't blind: the calculation, and our rules for which values count, were refined after results on those cases had been seen, though nothing was fitted to them. Formation energies were checked only for 8 interstitial 3d metals in Si, and were 0.43 eV (16%) from measured ones on average, and mostly too low.", "formation_energies": "They are VASP's, all shifted by under 0.01 eV, which is our DFT code's difference from it on single points at a charge of 0, each with its own elements. That is because VASP's PAW files here are lighter."}, "values": {"host_band_gap_in_HSE06_eV": 2.29, "stable_charges": [0], "transition_levels": [], "formation_energy_with_fermi_level_at_valence_band_top_eV": {"+1": 2.85, "0": 2.57, "-1": 5.13}, "formation_energy_with_fermi_level_in_mid_gap_eV": 2.57, "growth_for_these_energies": {"favours_the_defect": "most", "chemical_potentials_from_elements_at_0_K_eV": {"Y": -2.7, "Al": -0.44}, "in_equilibrium_with": ["solid AlP from the Materials Project", "solid YP from the Materials Project"]}}, "bader_charges": {"method": "Bader's partition of r²SCAN's density in our DFT code, on VASP's structures and spins, in units of e. They are usually much smaller than formal charges.", "by_the_cell's_charge": {"0": {"guest": 1.83, "atom_that_it_replaces": 2.21, "nearest_neighbours": [{"element": "P", "count": 4, "mean_charge": -1.15, "in_the_perfect_crystal": -1.24}]}}}, "second_code": {"method": "Our DFT code repeated the stable states in r²SCAN as single points on VASP's structures and spins, with its own PAW files and its own energies of the elements. It then searched each for a lower electronic state, with the spin free and the atoms held. The structures, the band edges, any change in a larger supercell and any hydrogen-like estimate are taken from the first calculation, so those aren't checked.", "formation_energy_from_the_elements_in_mid_gap": {"VASP_eV": 0.31, "dft_eV": 0.31, "difference_as_percent": -1.3}, "search_by_charge": {"0": "It found no state more than 0.05 eV lower."}}}, "HSE06": {"method": {"name": "HSE06 supercell at one k-point, with the atoms relaxed from where r²SCAN left them after a search in PBEsol, and corrected for its size, with r²SCAN's changes of energy in a larger supercell of 96 atoms", "program": "Our DFT code, after the semilocal runs in VASP 6.6.1, with our own scripts for the search, the relaxations and the size correction", "known_error": "As it's run here, against 18 measured levels of s and p elements on a site (13 in Si or Ge), this method was 0.08 eV off on average, or 9% of the gap (36% at worst), and mostly too high, where guessing mid-gap is 32% off. That passed our mark. The tests of the method as it's run here weren't blind: the calculation, and our rules for which values count, were refined after results on those cases had been seen, though nothing was fitted to them."}, "values": {"host_band_gap_eV": 2.29, "stable_charges": [0], "transition_levels": []}}, "DD-RSH-CAM": {"method": {"name": "DD-RSH-CAM supercell at one k-point, with the atoms relaxed from where r²SCAN left them after a search in PBEsol, and corrected for its size, with r²SCAN's changes of energy in a larger supercell of 96 atoms", "program": "Our DFT code, after the semilocal runs in VASP 6.6.1, with our own scripts for the search, the relaxations and the size correction", "known_error": "As it's run here, against 16 measured levels of s and p elements on a site (13 in Si or Ge), this method was 0.10 eV off on average, or 10% of the gap (42% at worst), and mostly too high, where guessing mid-gap is 31% off. That passed our mark. It gave no value for 2 more. The tests of the method as it's run here weren't blind: the calculation, and our rules for which values count, were refined after results on those cases had been seen, though nothing was fitted to them."}, "values": {"host_band_gap_eV": 2.37, "stable_charges": [0], "transition_levels": []}}}, "agreement": "The functionals r²SCAN, HSE06 and DD-RSH-CAM agree that this defect stays neutral, with no donor or acceptor level. These results aren't independent: the hybrids start from r²SCAN's structures and spins, or from each other's, and try no other charge, and r²SCAN takes HSE06's band edges.", "formation_energy_from_the_elements_in_mid_gap": {"about": "The guest comes from its element at 0 K, and any atom that it replaces returns to its own, so no compound limits their chemical potentials. The Fermi level is in the middle of HSE06's gap, and each method has its own lowest charge there. The elements have r²SCAN's structures and magnetic orders in each method, but for weak moments and moves worth under 0.05 eV, and any change that r²SCAN found in a larger supercell is added in each. Unless it's noted otherwise, the r²SCAN and rev-vdW-DF2 values are VASP's, shifted by our DFT code's difference from it on single points in r²SCAN. The HSE06 value comes from the same code and supercells as its levels, with no dispersion forces. The rev-vdW-DF2 value comes from single points in VASP on r²SCAN's structures and spins, at each charge within 0.5 eV of the lowest in r²SCAN. HSE06's and rev-vdW-DF2's formation energies haven't been checked against measurements. HSE06's value rests on elemental Y, and a hybrid is poorly suited to a metal with partly filled d bands.", "r²SCAN": {"program": "VASP, shifted towards our DFT code", "charge": 0, "energy_eV": 0.31}, "HSE06": {"program": "our DFT code", "charge": 0, "energy_eV": 0.33, "by_charge_with_fermi_level_at_valence_band_top_eV": {"0": 0.33}}, "rev-vdW-DF2": {"program": "VASP, shifted towards our DFT code", "charge": 0, "energy_eV": 0.55}, "agreement": {"on_the_sign": "they agree", "spread_eV": 0.24, "spread_as_percent_of_the_mean_size": 61}}, "explaining_quantities": {"about": "These are for the first supercell, and the charges that came out stable, except those whose energy is only an estimate. Each functional relaxes from the last one's structure, and stops once it's predicted to gain under 8 meV more (16 in r²SCAN, after its first step), so distances may be a few hundredths of an Å off its own minimum, or still the last one's. One k-point can split bonds that should be equal, by as much as 6% for a soft centre in a narrow gap, and so a splitting of that size doesn't show a real distortion. A guest's move off its site may be false too. Orbitals are Kohn–Sham ones at the supercell's one k-point, which misses the band edges, and count from that functional's own valence-band top with no correction for the cell's charge, so they aren't transition levels. The nearest atoms needn't all be bonded.", "host_band_edges_on_r²SCAN's_structure_with_the_mean_potentials_aligned": {"r²SCAN": {"valence_band_top_eV": 0.0, "conduction_band_bottom_eV": 1.89}, "HSE06": {"valence_band_top_eV": -0.26, "conduction_band_bottom_eV": 2.03}}, "host_static_permittivity_in_r²SCAN_principal_values": [10.9, 10.9, 10.9], "r²SCAN": {"moments_and_shares": "within VASP's atomic spheres", "nearest_atoms_of_the_replaced_atom_Å": {"P": [2.36, 2.36, 2.36, 2.36]}, "by_charge": {"0": {"no_atom_moved_in_this_functional": true, "nearest_atoms_Å": {"P": [2.62, 2.62, 2.63, 2.63]}, "guest_off_its_site_Å": 0.04, "largest_move_of_a_host_atom_Å": 0.29, "the_cell's_moment_μB": 0, "highest_filled_orbital": {"eV": -0.47, "percent_on_the_guest": 16}, "lowest_empty_orbital": {"eV": 2.04, "percent_on_the_guest": 20}}}}, "HSE06": {"moments_and_shares": "Hirshfeld's and Voronoi's, in our DFT code", "nearest_atoms_of_the_replaced_atom_Å": {"P": [2.36, 2.36, 2.36, 2.36]}, "by_charge": {"0": {"no_atom_moved_in_this_functional": true, "nearest_atoms_Å": {"P": [2.62, 2.62, 2.63, 2.63]}, "guest_off_its_site_Å": 0.04, "largest_move_of_a_host_atom_Å": 0.29, "the_cell's_moment_μB": 0, "highest_filled_orbital": {"eV": -0.53, "percent_on_the_guest": 6}, "lowest_empty_orbital": {"eV": 2.48, "percent_on_the_guest": 8}}}}, "DD-RSH-CAM": {"moments_and_shares": "Hirshfeld's and Voronoi's, in our DFT code", "nearest_atoms_of_the_replaced_atom_Å": {"P": [2.35, 2.35, 2.35, 2.35]}, "by_charge": {"0": {"nearest_atoms_Å": {"P": [2.63, 2.63, 2.64, 2.64]}, "guest_off_its_site_Å": 0.04, "largest_move_of_a_host_atom_Å": 0.3, "the_cell's_moment_μB": 0, "highest_filled_orbital": {"eV": -0.52, "percent_on_the_guest": 6}, "lowest_empty_orbital": {"eV": 2.6, "percent_on_the_guest": 7}}}}}, "structure": {"host": {"relaxed_in": "r²SCAN", "relaxed_by": "our DFT code", "cell": {"a": 5.459}, "sites": [["Ga", "3c", 0, 0.5, 0.5], ["Al", "1a", 0, 0, 0], ["P", "4e", 0.25, 0.25, 0.25]], "starting_structure": "an ordered model of a disordered alloy, made by putting other elements into a structure from the Materials Project or the Crystallography Open Database and relaxing it with the learned potential PET-OMat"}, "defect_in_r²SCAN": {"supercell_vectors_Å": [[-5.459, -5.459, 5.459], [-5.459, 5.459, 5.459], [-5.459, 0.0, -10.919]], "the_16_nearest_atoms_from_the_guest_by_charge_Å": {"0": [["P", 1.53, 1.49, 1.52], ["P", -1.52, 1.49, -1.54], ["P", -1.49, -1.57, 1.49], ["P", 1.49, -1.56, -1.51], ["Ga", -2.77, -0.06, 2.74], ["Ga", 0.01, 2.75, 2.77], ["Ga", -2.78, 2.74, -0.02], ["Ga", 2.77, -0.05, -2.76], ["Ga", 2.79, 2.75, -0.01], ["Ga", 0.0, 2.75, -2.8], ["Ga", 2.78, -0.04, 2.77], ["Ga", -2.77, -0.04, -2.79], ["Ga", 0.01, -2.83, 2.77], ["Ga", 2.78, -2.83, -0.02], ["Ga", -2.77, -2.83, -0.01], ["Ga", 0.0, -2.83, -2.79]]}}}, "notes": {"on all the methods": ["Charges from +2 to −4 were calculated, in a supercell of 48 atoms whose images lie 9.5 Å apart. There, at one mean-value k-point, away from Γ, VASP relaxed 49 defect structures with PBEsol, and then, with r²SCAN, the best at each charge that the defect held. A relaxation stops, often at its first step in the second functional, once it is predicted to gain under 4 meV more in the first or 8 meV in the second (16 after its first step), and that gain is counted. One that runs out of steps may have up to 50 meV left. The size correction (after Kumagai and Oba) uses a static permittivity of 10.9. Of the structures in PBEsol, 20 began from random distortions, at charges of +1, 0 and −1. Where PBEsol left other forms near the best there, the lowest few were relaxed in r²SCAN too. Last, four in PBEsol began from the best structure of a nearby charge. That stage found no clearly lower state that is counted.", "An electron that might trap itself beside it wasn't sought.", "Only the nearest neighbours are listed, so longer bonds may be left out.", "Every value leaves out spin–orbit coupling, which in r²SCAN narrows the host's gap by 0.02 eV (1%).", "The host was relaxed with its symmetry kept. On a coarser k-mesh that both codes took, VASP's gap with the supercell's PAW files differs from our DFT code's in HSE06 by +0.000 eV (+0.0%), and in DD-RSH-CAM by +0.007 eV (+0.3%).", "DD-RSH-CAM's share of exact exchange comes from the electronic permittivity in r²SCAN, and wasn't made self-consistent. Fitted to the screening in the random-phase approximation on r²SCAN's bands, its inverse range is 1.25 Å⁻¹.", "The search can still miss a lower structure. In 91 settled defects of a random sample, twelve further random starting structures at each charge that they held lowered the least energy at some Fermi level by over 0.1 eV in 11, in r²SCAN's first supercell. The median of those falls was 0.4 eV (17% of the gap), and the largest 1.9 eV. Counting unstable charges too, 27 of 424 states fell by over 0.1 eV. This record's values include no such further random structures.", "To scale any error here, 0.1 eV is 4.4% of this crystal's gap in HSE06. The tests and other runs of ours that the methods' notes cite mostly used earlier builds of the programs."], "on r²SCAN": ["Aligned by the mean electrostatic potential, HSE06's valence-band top lies 0.26 eV below r²SCAN's, and its conduction-band bottom 0.14 eV above r²SCAN's, whose gap is 1.89 eV with the supercell's settings. Unless it is said below, a deep level stays put while those edges move, so its depth changes by that edge's shift.", "With r²SCAN, VASP also relaxed the states that are stable or nearly so in a larger supercell, of 96 atoms whose images lie 13.4 Å apart, and corrected them likewise. That changed their energies by +0.06 eV at 0 and +0.10 eV at −1. One more state was run in that cell, but at a charge of +1, a carrier that was held in the first cell didn't stay localised there by our test, which can be too strict, so its energy is less sure. The results include those changes, while the structures are the first cell's. Any other charge takes the change of the nearest one that was repeated. Counting from the valence-band top, the first cell alone gave no level in the gap.", "The defect is neutral at every Fermi level, with no level in the gap. No positive state was found to be stable in the gap (though the crossing (+1/0) lies only 0.28 eV inside the valence band). No negative state was found to be stable in the gap (though the crossing (0/−1) lies only 0.28 eV inside the conduction band).", "At a charge of 0, it has 4 P at 2.63 Å, where Al had 4 P at 2.36 Å.", "These energies put the crystal 3 meV per atom above its competing phases of other formulas, which is within the functional's error, so it is taken as level with them, which narrows the chemical potentials' range or fixes them.", "With the Fermi level at the valence-band top, the formation energy is 3.90 eV at a charge of +2, 10.85 eV at −3 and 14.04 eV at −4. By these runs those charges are never stable, and in a larger cell the defect may not keep them.", "At a charge of −1, where it isn't stable, the last carriers may be the band's own, which only so small a cell holds near the defect.", "The chemical potentials rest on energies at 0 K in r²SCAN, by our DFT code, of the elements, the host and any competing phases, each relaxed within its symmetry and searched for lower magnetic states in small cells. Those phases were picked from lists of known and predicted crystals by earlier calculations and learned potentials' estimates, so one may have been missed. Unmeasured cells that seem to be only the host with a little of the guest weren't counted.", "The formation energy depends only on the difference between the two chemical potentials, and other pairs may give the same."], "on HSE06": ["Our DFT code then relaxed the perfect cell and six of the defect's structures in HSE06, on the same lattice. The perfect cell's atoms hardly moved. The valence-band top and the gap of 2.29 eV are HSE06's by our DFT code for the crystal's own cell, whose atoms were relaxed likewise, but on a k-mesh and with its symmetry kept. That hardly changed the gap.", "At each structure's end our DFT code searched for a lower electronic state, with the net spin free. The atoms were held in that search, so it can miss a state that is lower only once they have moved. For the states that count it found none more than 0.03 eV lower.", "With r²SCAN, VASP also relaxed the states that are stable or nearly so in a larger supercell, of 96 atoms whose images lie 13.4 Å apart, and corrected them likewise. That changed their energies by +0.06 eV at 0 and +0.10 eV at −1. One more state was run in that cell, but at a charge of +1, a carrier that was held in the first cell didn't stay localised there by our test, which can be too strict, so its energy is less sure. HSE06 wasn't run in that cell, and its energies at those charges are given the same changes. Any other charge takes the change of the nearest one that was repeated.", "The defect is neutral at every Fermi level, with no level found in the gap. No positive state was found to be stable in the gap (though the crossing (+1/0) lies only 0.38 eV inside the valence band). No negative state was found to be stable in the gap (though the crossing (0/−1) lies only 0.20 eV inside the conduction band).", "Counting from the valence-band top, the study from r²SCAN's energies, in the same gap, has no level in the gap.", "At a charge of 0, it has 4 P at 2.63 Å, where Al had 4 P at 2.36 Å.", "In HSE06 some of the charge is in a band at a charge of −3 and −4, so those are left out.", "The defect's own relaxation in HSE06 gained 0.01 eV at +2, 0.06 eV at +1, 0.00 eV at 0 and 0.00 eV at −1."], "on DD-RSH-CAM": ["Our DFT code then relaxed the perfect cell and six of the defect's structures in DD-RSH-CAM, on the same lattice. The perfect cell's atoms moved by up to 0.01 Å, which gained 0.01 eV, and the defect's structures were given the same moves beforehand. The valence-band top and the gap of 2.38 eV are DD-RSH-CAM's by our DFT code for the crystal's own cell, whose atoms were relaxed likewise, but on a k-mesh and with its symmetry kept. That widened the gap by 0.01 eV. DD-RSH-CAM's share of exact exchange falls from 100% at short range to 11% at long range, which is the inverse of the crystal's electronic permittivity, and is half way between at 0.4 Å.", "At each structure's end our DFT code searched for a lower electronic state, with the net spin free. The atoms were held in that search, so it can miss a state that is lower only once they have moved. For the states that count it found none more than 0.03 eV lower.", "With r²SCAN, VASP also relaxed the states that are stable or nearly so in a larger supercell, of 96 atoms whose images lie 13.4 Å apart, and corrected them likewise. That changed their energies by +0.06 eV at 0 and +0.10 eV at −1. One more state was run in that cell, but at a charge of +1, a carrier that was held in the first cell didn't stay localised there by our test, which can be too strict, so its energy is less sure. DD-RSH-CAM wasn't run in that cell, and its energies at those charges are given the same changes. Any other charge takes the change of the nearest one that was repeated.", "The defect is neutral at every Fermi level, with no level found in the gap. No positive state was found to be stable in the gap (though the crossing (+1/0) lies only 0.28 eV inside the valence band). No negative state was found to be stable in the gap (though the crossing (0/−1) lies only 0.15 eV inside the conduction band).", "Counting from the valence-band top, the study from r²SCAN's energies, in HSE06's gap of 2.3 eV, has no level in the gap.", "At a charge of 0, it has 4 P at 2.64 Å, where Al had 4 P at 2.35 Å.", "In DD-RSH-CAM some of the charge is in a band at a charge of −3 and −4, so those are left out.", "The defect's own relaxation in DD-RSH-CAM gained 0.01 eV at +2, 0.06 eV at +1, 0.00 eV at 0 and 0.01 eV at −1."]}, "run_times": ["HSE06 single point, with a search for lower states, in our DFT code (48 atoms): 96 s on 8 vCPUs (AMD EPYC).", "HSE06 relaxation, with a search for lower states, in our DFT code, 7 runs (48 atoms): 35 to 770 s each on 8 vCPUs (AMD EPYC, Intel Xeon).", "HSE06 band edges of the host in our DFT code (8 atoms): 6 s on 16 vCPUs (AMD EPYC).", "HSE06 relaxation of the host's own cell in our DFT code (8 atoms): 9 s on 8 vCPUs (AMD EPYC).", "HSE06 band edges of the host in our DFT code (8 atoms): 7 s on 8 vCPUs (AMD EPYC).", "DD-RSH-CAM single point, with a search for lower states, in our DFT code (48 atoms): 88 s on 8 vCPUs (AMD EPYC).", "DD-RSH-CAM relaxation, with a search for lower states, in our DFT code, 7 runs (48 atoms): 55 to 620 s each on 8 vCPUs (AMD EPYC, Intel Xeon).", "DD-RSH-CAM band edges of the host in our DFT code (8 atoms): 7 s on 16 vCPUs (AMD EPYC).", "DD-RSH-CAM relaxation of the host's own cell in our DFT code (8 atoms): 35 s on 8 vCPUs (Intel Xeon).", "DD-RSH-CAM band edges of the host in our DFT code (8 atoms): 15 s on 8 vCPUs (AMD EPYC).", "HSE06 single point of a reference in our DFT code, 2 runs (1 to 2 atoms): 11 to 20 s each on 8 vCPUs (AMD EPYC).", "r²SCAN single point, with a search for lower states, in our DFT code, 2 runs (48 atoms): 25 to 35 s each on 8 vCPUs (AMD EPYC, Intel Xeon).", "r²SCAN single point of a reference in our DFT code, 2 runs (1 to 2 atoms): 7 to 18 s each on 8 vCPUs (Intel Xeon)."]}